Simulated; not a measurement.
{"property": "XPS core-level shifts at a defect", "host": "cubic BN", "formula": "BN", "space_group": "F-43m", "defect": "Mg on a site of B next to S on a site of N", "symbol": "Mg_B–S_N(0)", "charge": 0, "series": ["Core-level shifts of Mg in cubic BN", "Core-level shifts of S in cubic BN", "Core-level shifts of the host's atoms around a guest on a site of B next to S on a site of N in cubic BN"], "method": "Every value is calculated by DFT, and not measured, in the plane-wave PAW program VASP 6.6.1. The cell has 216 sites, on a lattice from r²SCAN in our DFT code, with one mean-value k-point, a cutoff of 410 eV and the PAW files B_GW, Mg_GW, N and S_GW. The start is the lowest state of this charge in an earlier search of many sites, shapes and spins, in r²SCAN and HSE06. Its relaxation is in the meta-GGA r²SCAN, as a closed shell. That state's bonds, charges and core levels are used to choose at most three atoms, within 5.5 Å of the defect. On that structure, r²SCAN, the screened hybrid HSE06 and the GGA PBEsol give each one's binding energy as the difference of two total energies (ΔSCF), without and with a whole core hole. Its electron leaves the cell, the valence electrons relax, and the atoms and the other core electrons are held. The hole has no spin, and there is no spin–orbit coupling. Such an energy holds a constant of the PAW file, so only its shift is given, from a reference in the same supercell. Our own code aligns each cell with the perfect one by its far atoms' core levels, and takes out the potential of a charged defect's images, as Kumagai and Oba's point charges (Phys. Rev. B 89, 195205) in the crystal's calculated static permittivity. Bader charges are from critic2, with the smooth valence density summed in the whole density's basins, so they can differ from all-electron ones. The warm-ups start from neutral atoms' density, which in a charged cell draws a harmless warning from VASP's mixer (BRMIX).", "definitions": "A positive shift is to a higher binding energy. It's that between two peaks of one sample, with one Fermi level, in the limit of few defects. A defect that moves the Fermi level also moves all the peaks together, which isn't counted. A charged defect's own potential is counted, with no screening by free carriers or by a nearby defect of the other sign. The initial-state part is from the Kohn–Sham core level in the ground state, and the screening part is the rest, which is negative where the electrons screen the hole better than at the reference. The final state is the one that an SCF with a closed shell reached, and there are no satellites, widths or intensities. Few atoms lie beside a dilute defect, so a shift doesn't show that its peak could be seen. A small v is a vacancy.", "lab_check": "This method missed its lab check, whose mark was a mean miss of 25%. On 36 shifts of a host's atom with one or two known bonds changed, r²SCAN's mean miss was 0.63 eV, or 56% of the measured shifts' mean size (59% in HSE06 and 52% in PBEsol). Of the 34 that were measured at 0.3 eV or more, it gave 33 the right sign and 1 almost no shift, but it gave the smaller shift of Si–H in silicon the wrong sign. All are lines of O, C, Si, Ge or As, so no metal's line was checked, and none was measured at a lone defect in a bulk crystal. They are of the same bond at a surface, at an interface or in a film, where its strain, screening and charge differ. Our shift was too large in 13 of the 14 where our defect was charged (mostly O–H), and too small in 15 of the 22 where it was neutral. On 6 shifts between two forms of a guest, mostly in heavily doped or implanted samples, r²SCAN's mean miss was 2.55 eV (89%), with every sign right. Most of that miss is from two shifts in SiO₂ between forms of opposite charge, which it made about 2.5 times too large.", "known_error": "In our tests in r²SCAN, a cell about twice as large moved 35 shifts at 16 charged defects by a mean 0.02 eV (1.5% of their mean size) and at most 0.08, and 12 shifts at 6 neutral ones by a mean 0.04 eV (6%) and at most 0.15, at a deep defect in silicon. A cutoff of 600 eV with harder PAW files for the light elements moved 20 shifts by a mean 0.01 eV (0.7%). Like atoms' core levels in the perfect cells differ by up to 0.04 eV, and mostly by under 0.01, so a shift of under 0.1 eV means little. Searching 61 defects again, with three times the random moves, found a lower state at 7 of their 183 stable charges (4%).", "notes": ["In our test on one pair of gas molecules, the frozen core of this PAW file for Mg made the Mg 2p shift 13% larger than all-electron ΔSCF's in PySCF.", "In our tests on a few gas molecules, the frozen core of this PAW file for S made S 2p shifts about 6% larger than all-electron ΔSCF's in PySCF.", "In our test on one pair of gas molecules, the frozen core of this PAW file for B made the B 1s shift 7% larger than all-electron ΔSCF's in PySCF."], "lines": [{"line": "Mg 2p", "atom": "Mg1", "which": "the defect's own Mg", "neighbours_in_r²SCAN": "6 N at 1.79 to 2.44 Å, 1 S at 2.16 Å and 3 B at 2.16 Å", "Bader_charge_in_r²SCAN_e": 1.55, "against": "the line of Mg_B(-1) in the same crystal", "shift_eV": {"r²SCAN": 1.26, "HSE06": 1.27, "PBEsol": 1.21}, "agreement_between_methods": "The three methods agree on the sign. They span 0.06 eV, or 5% of their mean size.", "parts_in_r²SCAN_eV": {"initial_state": 1.35, "screening": -0.09}, "alignment_and_images_included_in_r²SCAN_eV": 0.61, "reference_sites_in_r²SCAN": [{"neighbours": "4 N at 1.82 Å", "Bader_charge_e": 1.55}]}, {"line": "S 2p", "atom": "S2", "which": "the defect's own S", "neighbours_in_r²SCAN": "3 B at 1.78 Å and 1 Mg at 2.16 Å", "Bader_charge_in_r²SCAN_e": -1.38, "against": "the line of S_N(+1) in the same crystal", "shift_eV": {"r²SCAN": -1.78, "HSE06": -1.81, "PBEsol": -1.76}, "agreement_between_methods": "The three methods agree on the sign. They span 0.05 eV, or 3% of their mean size.", "parts_in_r²SCAN_eV": {"initial_state": -1.91, "screening": 0.13}, "alignment_and_images_included_in_r²SCAN_eV": -0.51, "reference_sites_in_r²SCAN": [{"neighbours": "4 B at 1.78 Å", "Bader_charge_e": -1.38}]}, {"line": "B 1s", "atom": "B3", "which": "the B whose bonds the defect changes most, or one of several such, which is on or near a site of its own, 1.8 Å from the nearest part of the defect", "neighbours_in_r²SCAN": "3 N at 1.54 to 1.55 Å and 1 S at 1.78 Å", "Bader_charge_in_r²SCAN_e": 2.12, "against": "the line of B in the perfect crystal", "shift_eV": {"r²SCAN": -0.28, "HSE06": -0.27, "PBEsol": -0.27}, "agreement_between_methods": "The three methods agree on the sign. They span 0.01 eV, or 4% of their mean size.", "parts_in_r²SCAN_eV": {"initial_state": -0.07, "screening": -0.21}, "alignment_and_images_included_in_r²SCAN_eV": 0.12, "reference_sites_in_r²SCAN": [{"neighbours": "4 N at 1.56 Å", "Bader_charge_e": 2.19}]}], "structure_in_r²SCAN": {"shape": "One Mg lies 0.65 Å from a 4-fold site of B, with 6 N at 1.79 to 2.44 Å, 1 S at 2.16 Å and 3 B at 2.16 Å. One S lies on a 4-fold site of N, with 3 B at 1.78 Å and 1 Mg at 2.16 Å. Those two atoms are 2.16 Å apart.", "largest_force_eV_per_Å": 0.03, "triplet_above_the_closed_shell_at_this_structure_and_k_point_eV": 5.3, "nearest_and_most_shifted_atoms": {"columns": "atom, x, y and z (Å from the defect's middle), Bader charge (e), and initial-state shift (eV; B 1s, Mg 2p, N 1s and S 2p) from its own site in the perfect crystal, or for one of the defect's own atoms from its reference", "rows": ["Mg1 0.624 0.624 -0.624 +1.55 +1.35", "S2 -0.624 -0.624 0.624 -1.38 -1.91", "B3 0.368 -1.666 1.666 +2.12 -0.07", "B4 -1.666 -1.666 -0.367 +2.12 -0.07", "B5 -1.666 0.368 1.666 +2.12 -0.07", "N6 -0.873 1.321 -1.321 -2.22 -1.70", "N7 1.321 1.321 0.873 -2.22 -1.70", "N8 1.321 -0.873 -1.321 -2.22 -1.70", "B9 2.117 2.117 -0.154 +2.17 +0.13", "B10 0.154 2.117 -2.117 +2.17 +0.13", "B11 2.117 0.154 -2.117 +2.17 +0.13", "N12 1.135 2.951 -1.135 -2.18 +0.29", "N13 1.135 1.135 -2.951 -2.18 +0.29", "N14 2.951 1.135 -1.135 -2.18 +0.29", "N15 1.189 -2.506 0.661 -2.19 +0.12", "N16 -2.506 -0.661 -1.189 -2.19 +0.12", "B17 2.096 0.283 1.609 +2.21 -0.21", "B18 0.283 -1.609 -2.096 +2.21 -0.21"]}, "references": {"Mg_B(-1)": "One Mg lies on a 4-fold site of B, with 4 N at 1.82 Å.", "S_N(+1)": "One S lies on a 4-fold site of N, with 4 B at 1.78 Å."}, "primitive_cell_Å": ["1.8049 -1.8049 0.0000", "-1.8049 0.0000 -1.8049", "1.8049 1.8049 0.0000"], "supercell_matrix": [[-3, 0, 3], [-3, 0, -3], [-3, -6, -3]], "nearest_image_Å": 10.8}, "run_times": ["r²SCAN relaxation in VASP, with core levels and a triplet's single point, 3 runs (216 atoms): 294 to 569 s each on 16 vCPUs (AMD EPYC).", "r²SCAN relaxation of the perfect cell in VASP, with core levels (216 atoms): 154 s on 16 vCPUs (AMD EPYC).", "r²SCAN single point in VASP, and its Bader charges in critic2, 4 runs (216 atoms): 99 to 168 s each on 16 vCPUs (AMD EPYC).", "r²SCAN single points without a core hole and with each, in VASP, from a semilocal warm-up, 5 runs (216 atoms): 161 to 753 s each on 16 vCPUs (AMD EPYC, Intel Xeon).", "HSE06 single point without a core hole, in VASP, from a semilocal warm-up, 4 runs (216 atoms): 336 to 555 s each on 16 vCPUs (AMD EPYC, Intel Xeon).", "HSE06 single point with a core hole, in VASP, from a semilocal warm-up, 7 runs (216 atoms): 319 to 646 s each on 16 vCPUs (AMD EPYC, Intel Xeon).", "PBEsol single points without a core hole and with each, in VASP, from a semilocal warm-up, 5 runs (216 atoms): 98 to 215 s each on 16 vCPUs (AMD EPYC, Intel Xeon).", "PBEsol single point without a core hole, in VASP, from a semilocal warm-up (216 atoms): 150 s on 16 vCPUs (AMD EPYC)."]}